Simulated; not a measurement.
{"formula": "In3VF6", "space_group": "Pnnm", "property": "refractive index and optical absorption", "method": {"name": "r²SCAN+U by independent particles, moved to HSE06's gap, without excitons, local fields, phonons or spin–orbit coupling", "program": "dft", "known_error": "We have no test on magnets, and in our tests on 54 other crystals with direct gaps over 1.2 eV, it missed the refractive index measured below the gap by 3% on average."}, "notes": ["In a magnet one shift for all transitions is crude, and those within an ion's own shell, which colour many such crystals, are missing.", "Spin–orbit coupling, which is left out, may change the gap and this spectrum.", "HSE06 can hold up moments and open a false gap in a compound that is really a metal, as many with one d electron or a mixed valence are.", "The onsets share the error of HSE06's gap. In our tests on 44 magnetic insulators of 3d metals, HSE06 missed the measured gap, mostly an edge of absorption, by 0.7 eV on average, and was usually too wide.", "The remaining notes are on the crystal's structure and ground state.", "In our tests on five chlorides and bromides, the gap in r²SCAN with a U was up to 1.5 eV too narrow. We have tested no fluoride, whose gap may be several eV too narrow.", "r²SCAN+U can choose the wrong magnetic order, or give one to a crystal that really has none."], "caution": "The crystal's structure or ground state is in some doubt; see the notes after the results.", "structure": {"cell": {"a": 7.612, "b": 8.654, "c": 5.552}, "sites": [["In", "2a", 0, 0, 0], ["In", "4g", 0.4181, 0.2738, 0], ["V", "2c", 0, 0.5, 0], ["F", "4g", 0.1205, 0.2953, 0], ["F", "8h", 0.1572, 0.5733, 0.2461]], "relaxed_in": "r²SCAN+U (U = 1 eV on V)", "starting_structure": "a calculated one from the Alexandria database"}, "values": {"refractive_index_at_long_wavelengths": 2.2, "electronic_permittivity": 4.85, "refractive_index_at_589_nm": 2.56, "refractive_index_at_589_nm_by_polarisation": {"along a": 1.93, "along b": 2.22, "along c": 3.31}, "birefringence_at_long_wavelengths": 0.778, "birefringence_at_589_nm": 1.376, "abbe_number": null, "onset_of_direct_absorption_at_1_per_μm_eV": 2.57, "onset_above_band_gap_eV": 0.5, "onset_of_direct_absorption_at_10_per_μm_eV": 2.75, "direct_absorption_at_589_nm_per_μm": 0, "efficiency_of_an_ideal_solar_cell_0.5_μm_thick_by_direct_absorption_percent": 11.1}, "ground_state": {"method": "r²SCAN+U", "program": "dft", "energy_above_hull_meV_per_atom": 34, "magnetic_order": "ferromagnetic", "kind_of_order_is_decided_in_this_method": false}, "notes_on_the_results": {"notes": ["Every transition is moved up by 0.81 eV, which makes the least direct gap 2.12 eV, as in HSE06. The band gap in HSE06 is 2.07 eV, and without phonons nothing is absorbed between the two.", "The transition across r²SCAN+U's least direct gap, at Γ, is forbidden or nearly so: its Kane energy 2|p|²/m is under 0.01 eV. The first transition at that point whose mean Kane energy is 1 eV or more lies 0.59 eV higher.", "Direct absorption that is under 1 per μm, but can still matter in a thick piece, begins at the least direct gap of 2.12 eV.", "Some polarisation reaches 1 per μm at 2.25 eV, and each has done so by 2.69 eV. But they don't all reach it at once until 3.11 eV. By axis, it is first reached at 2.52 eV along a, 2.25 eV along b and 2.68 eV along c.", "Up to 9 eV, the mean ε₂, smoothed, has peaks of 11 at 2.9 eV, 4.7 at 4.8 eV, 3.1 at 6.7 eV and 3.0 at 7.8 eV.", "The mean index rises by 0.5809 from 656 to 486 nm, for an Abbe number of 2.7, which doesn't count, since the crystal absorbs at or near those wavelengths.", "Sunlight (AM1.5G) offers 13.2 mA/cm² above the band gap of 2.07 eV, of which a film 500 nm thick on a mirror, with no reflection at its front, absorbs 6.9 by direct transitions. With only the radiative loss of a perfect absorber with that gap, a film's efficiency would be 11.1%.", "The remaining notes are on the crystal's structure and ground state.", "The crystal's relaxation began in space group P2_1/c with 20 atoms in the primitive cell, and ended within 0.03 Å of the higher symmetry of space group Pnnm.", "The magnetic order is undecided, since the lowest states are too close to rank with confidence."]}, "run_times": {"this_property": ["HSE06 single point with band energies (20 atoms, 24 k-points, bands at 4 k-points, spin-polarised): 2.2 min on 16 vCPUs (AMD EPYC).", "r²SCAN+U single point with independent-particle optics, 2 runs (20 atoms, 112 k-points, spin-polarised): 63 s (1 k-point for the optics, 38 empty bands) and 21 min (83 empty bands) on 16 vCPUs (AMD EPYC).", "Together these used 6.4 vCPU-hours."]}}